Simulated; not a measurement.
{"formula": "K5HF4", "space_group": "C2/m", "property": "electric field gradients and quadrupole couplings", "method": {"name": "r²SCAN", "program": "dft", "known_error": "In our tests on 74 crystals, 83 quadrupole couplings of various elements lay typically 10% from the measured ones, and within 25% four times in five, though small ones can be far off."}, "notes": ["The gradients are for atoms at rest. Vzz is the tensor's principal value of largest size. A coupling is the size of eQVzz/h, for the isotope's tabulated quadrupole moment Q (Stone, IAEA, INDC(NDS)-0833, 2021). A site's number counts its element's sites in the structure's order.", "Our tests had no ²H.", "The remaining notes are on the crystal's structure and ground state.", "The gap in r²SCAN is typically 20 to 30% too narrow, by our tests."], "caution": "Some of these results are doubtful; see the notes after them.", "structure": {"cell": {"a": 12.589, "b": 3.798, "c": 9.299, "beta": 119.52}, "sites": [["K", "2a", 0, 0, 0], ["K", "4i", 0.2017, 0, 0.8053], ["K", "4i", 0.3959, 0, 0.6046], ["H", "2c", 0, 0, 0.5], ["F", "4i", 0.201, 0, 0.2973], ["F", "4i", 0.4013, 0, 0.0992]], "relaxed_in": "r²SCAN", "starting_structure": "a calculated one from the Alexandria database"}, "values": {"sites": {"K1": {"Vzz_1e21_V_per_m2": 0.13, "asymmetry": 0.84, "Vzz_axis": "at 43° to its shortest bond (to F)", "isotope": "39K", "quadrupole_coupling_size_MHz": 0.19, "highest_NQR_line_MHz": 0.105}, "K2": {"Vzz_1e21_V_per_m2": 0.2, "asymmetry": 0.56, "Vzz_axis": "at 77° to its shortest bond (to F)", "isotope": "39K", "quadrupole_coupling_size_MHz": 0.296, "highest_NQR_line_MHz": 0.155}, "K3": {"Vzz_1e21_V_per_m2": -0.18, "asymmetry": 0.95, "Vzz_axis": "at 49° to its shortest bond (to F)", "isotope": "39K", "quadrupole_coupling_size_MHz": 0.262, "highest_NQR_line_MHz": 0.149}, "H": {"Vzz_1e21_V_per_m2": -0.013, "asymmetry": 0.39, "isotope": "2H", "quadrupole_coupling_size_MHz": 0.0009, "highest_NQR_line_MHz": 0.0008}, "F1": {"Vzz_1e21_V_per_m2": 0.139, "asymmetry": 0.82}, "F2": {"Vzz_1e21_V_per_m2": -0.13, "asymmetry": 0.03}}}, "ground_state": {"method": "r²SCAN", "program": "dft", "energy_above_hull_meV_per_atom": 3, "magnetic_order": "none"}, "notes_on_the_results": {"notes": ["Where the asymmetry is near 1, Vzz's sign and axis say little."]}, "run_times": {"this_property": ["r²SCAN single point with electric field gradients (10 atoms, 200 k-points): 11 s on 4 vCPUs (Intel Xeon)."]}}